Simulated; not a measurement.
{"title": "The residual resistivity of amorphous Ti72Al18C10", "composition, at.%": {"Ti": 72.1, "Al": 17.9, "C": 10.0}, "series": ["The residual resistivity of amorphous Ti–Al–C with Ti:Al about 4:1", "The residual resistivity of amorphous Ti–Al–C with about 10 at.% C"], "method": "The Kubo–Greenwood formula, summed by our own script on the levels and velocities of plane-wave PAW DFT in VASP 6.6.1, in r²SCAN, PBEsol and LDA, all on structures that PBEsol relaxed at 520 eV on 2×2×2 k-points. Each method has one self-consistent run on each cell, on 8 other inequivalent k-points, at 400 eV, with a Gaussian smearing of 0.1 eV and the PBE PAW datasets C, Al and Ti_pv. The runs have no spin, and no moments were tried. A periodic cell conducts perfectly by itself, so each one's conductivity, as a mean over directions, was summed with an added scattering rate η of 0.1 to 0.5 eV (a Lorentzian's half width), and fitted to 1/(ρ + aη) + cη. The result is the cells' mean ρ, and the extrapolation is our own. The atoms are at rest, so it leaves out phonons, as well as grain boundaries, surfaces, spin–orbit coupling and localisation beyond the cell.", "structures found by": "Three glasses of 140 atoms in a cube were quenched on the learned potential PET-MAD-XS, which has no spin, with every mass set to 40 u. Each random packing was held at 4200 K for 4 ps, cooled to 1260 K at a fixed volume, in 20 ps, and then further at zero pressure. The learned potential PET-MAD relaxed its atoms, and PBEsol then relaxed those and its volume. That is a far faster quench than any real one, and a deposited film may be less dense, differently ordered, partly crystalline or of several phases.", "our tests": "We haven't tested the size of the glass's cell, or the speed of its quench.", "lab check": "This method missed its lab check on glasses. r²SCAN (or PBEsol, for one with moments) was off by a factor of 1.5 on average, where our limit for passing is 1.35, against the measured resistivities of 14 amorphous alloys of transition metals with Si, Al or N. It was too low for 12 of them, and sevenfold too low for the richest in Si. It also put two of Ti with Si in the wrong order, among three pairs that differ only in composition. All were of two elements, only one had N, and none had Cu, Ru, Rh, Ir, B, C, O or two transition metals.", "results": {"r²SCAN": {"the residual resistivity, in µΩ·cm": 198, "the same from each cell alone, µΩ·cm": [193, 197, 205], "the same from η of 0.2 to 0.6 eV, µΩ·cm": 196, "states at the Fermi level, per eV and atom": 0.96}, "PBEsol": {"the residual resistivity, in µΩ·cm": 181, "the same from each cell alone, µΩ·cm": [180, 179, 185], "the same from η of 0.2 to 0.6 eV, µΩ·cm": 180, "states at the Fermi level, per eV and atom": 1.1}, "LDA": {"the residual resistivity, in µΩ·cm": 177, "the same from each cell alone, µΩ·cm": [176, 174, 180], "the same from η of 0.2 to 0.6 eV, µΩ·cm": 176, "states at the Fermi level, per eV and atom": 1.1}}, "the methods' range, as % of their mean": 11, "the relaxed cells, in PBEsol": {"density, g/cm³": 4.34, "shortest and typical distance from an atom of the first element to the nearest of the second, Å": {"C–C": [2.7, 3.54], "C–Al": [2.03, 3.43], "C–Ti": [1.97, 2.06], "Al–Al": [2.49, 2.69], "Al–Ti": [2.53, 2.67], "Ti–Ti": [2.34, 2.65]}}, "the first cell": {"vectors, Å": [[12.942, 0.0, 0.0], [0.0, 12.942, 0.0], [0.0, 0.0, 12.942]], "atoms, Å": [["C", 7.56, 9.7, 5.79], ["C", 3.32, 11.44, 12.51], ["C", 6.99, 11.99, 12.64], ["C", 7.22, 2.13, 0.08], ["C", 2.79, 12.77, 9.23], ["C", 6.09, 5.86, 12.19], ["C", 9.97, 4.34, 4.42], ["C", 6.06, 6.2, 9.34], ["C", 11.17, 5.3, 10.4], ["C", 4.43, 4.35, 1.27], ["C", 3.3, 5.41, 9.11], ["C", 10.76, 9.14, 5.05], ["C", 5.33, 7.89, 5.32], ["C", 3.43, 6.59, 3.9], ["Al", 6.24, 11.91, 8.03], ["Al", 10.66, 1.92, 7.92], ["Al", 4.44, 2.57, 10.81], ["Al", 6.32, 3.68, 6.45], ["Al", 12.39, 0.32, 6.14], ["Al", 5.51, 0.23, 3.33], ["Al", 1.25, 3.37, 5.06], ["Al", 3.62, 8.24, 10.71], ["Al", 0.06, 7.47, 3.09], ["Al", 10.7, 2.35, 12.26], ["Al", 12.65, 11.39, 10.35], ["Al", 1.12, 12.25, 3.99], ["Al", 8.35, 0.38, 7.75], ["Al", 12.79, 5.35, 6.47], ["Al", 9.81, 11.38, 10.74], ["Al", 9.88, 11.31, 1.51], ["Al", 7.86, 9.79, 10.0], ["Al", 1.72, 7.44, 7.0], ["Al", 9.59, 1.0, 10.24], ["Al", 7.84, 7.29, 3.1], ["Al", 11.94, 7.13, 8.2], ["Al", 8.52, 12.87, 3.19], ["Al", 1.0, 9.07, 10.95], ["Al", 4.24, 9.52, 2.46], ["Al", 1.31, 3.27, 2.36], ["Ti", 4.67, 12.89, 10.11], ["Ti", 8.0, 3.02, 8.53], ["Ti", 9.71, 2.55, 3.43], ["Ti", 0.56, 2.35, 7.73], ["Ti", 3.63, 11.78, 7.6], ["Ti", 6.21, 9.52, 4.11], ["Ti", 9.8, 0.39, 5.55], ["Ti", 4.44, 7.09, 8.3], ["Ti", 11.58, 3.53, 1.5], ["Ti", 10.55, 9.25, 9.32], ["Ti", 1.79, 6.68, 12.22], ["Ti", 9.34, 8.68, 1.5], ["Ti", 7.81, 4.84, 4.35], ["Ti", 0.37, 2.04, 12.8], ["Ti", 1.73, 0.96, 10.61], ["Ti", 1.36, 10.43, 5.99], ["Ti", 1.32, 0.67, 1.71], ["Ti", 4.68, 5.77, 5.53], ["Ti", 5.32, 10.8, 12.18], ["Ti", 9.03, 10.05, 4.31], ["Ti", 8.53, 0.45, 12.94], ["Ti", 6.42, 8.65, 1.12], ["Ti", 7.3, 1.49, 5.27], ["Ti", 2.37, 4.76, 7.42], ["Ti", 2.75, 11.09, 10.47], ["Ti", 5.76, 0.7, 12.88], ["Ti", 10.85, 0.93, 1.64], ["Ti", 1.22, 11.66, 12.62], ["Ti", 7.31, 7.78, 8.56], ["Ti", 9.35, 8.04, 11.7], ["Ti", 2.53, 7.33, 2.14], ["Ti", 12.74, 4.59, 9.12], ["Ti", 8.52, 10.56, 7.46], ["Ti", 7.16, 2.1, 2.17], ["Ti", 9.8, 5.33, 2.4], ["Ti", 7.29, 7.55, 5.73], ["Ti", 5.43, 3.09, 4.01], ["Ti", 10.31, 7.49, 3.91], ["Ti", 3.18, 1.71, 8.33], ["Ti", 5.86, 3.81, 12.81], ["Ti", 11.36, 7.18, 0.86], ["Ti", 3.03, 9.41, 0.1], ["Ti", 7.27, 2.25, 10.96], ["Ti", 7.36, 5.2, 10.64], ["Ti", 4.14, 2.23, 1.71], ["Ti", 11.35, 9.86, 12.46], ["Ti", 8.65, 3.57, 0.58], ["Ti", 1.7, 6.63, 9.55], ["Ti", 5.32, 7.06, 3.33], ["Ti", 1.64, 9.82, 3.02], ["Ti", 8.15, 10.28, 12.52], ["Ti", 1.72, 6.05, 4.72], ["Ti", 12.66, 11.45, 1.62], ["Ti", 7.04, 11.79, 5.4], ["Ti", 3.74, 11.35, 4.62], ["Ti", 2.94, 1.4, 3.78], ["Ti", 9.78, 8.36, 6.75], ["Ti", 6.76, 11.31, 1.69], ["Ti", 12.56, 1.61, 3.67], ["Ti", 7.29, 12.39, 10.56], ["Ti", 6.31, 4.81, 2.22], ["Ti", 5.89, 1.65, 8.36], ["Ti", 5.05, 4.36, 8.66], ["Ti", 10.13, 5.43, 12.3], ["Ti", 4.83, 0.67, 6.02], ["Ti", 10.09, 5.84, 5.83], ["Ti", 2.82, 9.43, 8.27], ["Ti", 1.01, 12.42, 8.22], ["Ti", 12.26, 1.65, 10.12], ["Ti", 11.55, 12.78, 12.35], ["Ti", 3.22, 0.69, 12.5], ["Ti", 2.74, 4.08, 0.06], ["Ti", 3.51, 11.98, 1.6], ["Ti", 2.18, 3.85, 10.07], ["Ti", 5.46, 9.57, 6.68], ["Ti", 11.62, 9.7, 3.18], ["Ti", 0.09, 9.61, 8.24], ["Ti", 12.14, 4.96, 3.74], ["Ti", 7.76, 6.36, 0.46], ["Ti", 9.85, 3.74, 10.24], ["Ti", 11.3, 12.22, 3.78], ["Ti", 11.32, 10.73, 6.2], ["Ti", 12.01, 7.17, 11.04], ["Ti", 3.78, 3.15, 5.97], ["Ti", 9.63, 6.55, 9.58], ["Ti", 4.53, 6.36, 0.51], ["Ti", 0.45, 5.48, 1.21], ["Ti", 10.99, 12.22, 8.41], ["Ti", 9.01, 3.26, 6.09], ["Ti", 12.49, 8.18, 5.62], ["Ti", 12.71, 4.44, 11.68], ["Ti", 3.39, 8.47, 4.93], ["Ti", 11.46, 3.12, 5.59], ["Ti", 6.29, 7.72, 11.13], ["Ti", 5.25, 9.93, 9.45], ["Ti", 10.58, 4.57, 7.93], ["Ti", 7.71, 5.5, 7.72], ["Ti", 2.12, 0.82, 6.01], ["Ti", 3.44, 4.71, 3.04], ["Ti", 0.51, 8.81, 0.8], ["Ti", 4.4, 5.6, 10.88]]}, "run_times": ["melting and quenching, on the learned potential PET-MAD-XS, 3 runs (140 atoms): 904 to 960 s each on 4 vCPUs (AMD EPYC).", "relaxations with the learned potential PET-MAD, and not DFT, 3 runs (140 atoms): 30 to 53 s each on 4 vCPUs (AMD EPYC).", "PBEsol relaxation, in VASP, 5 runs (140 atoms): 570 to 6,311 s each on 32 vCPUs (AMD EPYC, Intel Xeon).", "r²SCAN single point with optical matrix elements, in VASP, 3 runs (140 atoms): 2,029 to 2,721 s each on 32 vCPUs (AMD EPYC).", "PBEsol single point with optical matrix elements, in VASP, 3 runs (140 atoms): 865 to 1,352 s each on 32 vCPUs (AMD EPYC, Intel Xeon).", "LDA single point with optical matrix elements, in VASP, 3 runs (140 atoms): 1,351 to 1,443 s each on 32 vCPUs (AMD EPYC)."]}